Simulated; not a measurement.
{"formula": "CoIr2Al3", "space_group": "P4/mmm", "property": "electric field gradients and quadrupole couplings", "method": {"name": "r²SCAN", "program": "dft", "known_error": "In our tests on 74 crystals, none a known magnet or with a U, 83 quadrupole couplings lay typically 10% from the measured ones, but small ones can be far off, and in four salts with nearly degenerate d orbitals Fe's Mössbauer splittings were mostly 1.6 to 3 times too large."}, "notes": ["Spin–orbit coupling is left out, which can move the gradients at and beside Ir. In our tests it moved some heavy elements' by next to nothing, and Bi's in Bi₂Se₃ by over half.", "The gradients are those of the magnetic state, whose order, uneven filling of the orbitals or slight distortion can give a site a gradient or an asymmetry that the structure's symmetry forbids.", "The remaining notes are on the crystal's structure and ground state.", "r²SCAN puts the magnetic metals Cr, Fe and Co too low in energy beside many of their compounds, so one that has been made can seem unstable, most of all where that element is among its competing phases.", "r²SCAN can give a metal moments that are too large, or that the real one lacks, and can choose the wrong order."], "caution": "Some of these results are doubtful; see the notes after them.", "values": {"sites": null}, "structure": {"cell": {"a": 2.954, "c": 8.781}, "sites": [["Co", "1a", 0, 0, 0], ["Ir", "2g", 0, 0, 0.3275], ["Al", "1d", 0.5, 0.5, 0.5], ["Al", "2h", 0.5, 0.5, 0.1529]], "relaxed_in": "r²SCAN", "starting_structure": "a calculated one from the Open Quantum Materials Database"}, "ground_state": {"method": "r²SCAN", "program": "dft", "energy_above_hull_meV_per_atom": 8, "magnetic_order": "antiferromagnetic", "kind_of_order_is_decided_in_this_method": false}, "notes_on_the_results": {"notes": ["The gradients are for atoms at rest. Vzz is the tensor's principal value of largest size, in 10²¹ V/m², and η its asymmetry. C_Q is the size of eQVzz/h, for ¹⁹¹Ir, which has spin 3/2 and Q = +816 mb (Stone, IAEA, INDC(NDS)-0833, 2021). A site's number counts its element's sites in the structure's order. None is given as a value, since a gradient at Ir didn't settle.", "The gradient at Ir didn't settle, since its Vzz of about +0.49 changes by 0.48 on a coarser mesh of k-points.", "Vzz at other sites: Co +0.06, Al1 +0.08, Al2 −0.21. Vzz at Co is unsure, since it changes much with the k-points.", "At another element's site that isn't called unsure, a coarser mesh of k-points may change the gradient by up to a quarter, or by 0.04 × 10²¹ V/m² where it is small.", "The remaining notes are on the crystal's structure and ground state.", "The magnetic order is undecided, since the lowest states are too close to rank with confidence."]}, "run_times": {"this_property": ["r²SCAN single point with electric field gradients, 2 runs (24 atoms, spin-polarised, 800 eV cutoff): 1.7 min (288 k-points) and 10 min (648 k-points) on 16 vCPUs (AMD EPYC)."]}}